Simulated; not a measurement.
{"formula": "Ba3Ca(CN2)N2", "space_group": "Pnma", "property": "refractive index and optical absorption", "method": {"name": "r²SCAN by independent particles, moved to HSE06's gap, without excitons, local fields, phonons or spin–orbit coupling", "program": "dft", "known_error": "In our tests on 54 crystals with direct gaps over 1.2 eV, it missed the refractive index measured below the gap by 3% on average, while Abbe numbers were about a quarter too high, and absorption near the edge was often only half the measured."}, "notes": ["Local fields, which are strong in a molecule or a molecular ion, would lower the index most along its bonds, and can halve the birefringence.", "The onsets share the error of HSE06's gap. In our tests on 150 semiconductors to which it gave 1 to 4 eV, HSE06 missed the measured gap by 0.3 eV on average, and was up to about 1 eV too narrow in ionic ones.", "The remaining notes are on the crystal's structure and ground state.", "The gap in r²SCAN is typically 20 to 30% too narrow, by our tests."], "values": {"refractive_index_at_long_wavelengths": 2.25, "electronic_permittivity": 5.07, "refractive_index_at_589_nm": 2.45, "refractive_index_at_589_nm_by_polarisation": {"along a": 2.54, "along b": 2.4, "along c": 2.41}, "birefringence_at_long_wavelengths": 0.152, "birefringence_at_589_nm": 0.147, "abbe_number": null, "onset_of_direct_absorption_at_1_per_μm_eV": 2.45, "onset_above_band_gap_eV": 0.15, "onset_of_direct_absorption_at_10_per_μm_eV": 3.07, "direct_absorption_at_589_nm_per_μm": 0, "efficiency_of_an_ideal_solar_cell_0.5_μm_thick_by_direct_absorption_percent": 12.9}, "structure": {"cell": {"a": 12.72, "b": 3.935, "c": 14.876}, "sites": [["Ba", "4c", 0.1011, 0.25, 0.1038], ["Ba", "4c", 0.1226, 0.25, 0.5373], ["Ba", "4c", 0.3369, 0.25, 0.253], ["Ca", "4c", 0.4027, 0.25, 0.8202], ["C", "4c", 0.1649, 0.25, 0.9132], ["N", "4c", 0.0717, 0.25, 0.891], ["N", "4c", 0.2578, 0.25, 0.937], ["N", "4c", 0.2947, 0.25, 0.6865], ["N", "4c", 0.4963, 0.25, 0.1317]], "relaxed_in": "r²SCAN", "starting_structure": "a guess, made by putting other elements into another crystal's structure, and relaxing or resizing it with learned potentials"}, "ground_state": {"method": "r²SCAN", "program": "dft", "energy_above_hull_meV_per_atom": 1, "magnetic_order": "none"}, "notes_on_the_results": {"notes": ["Every transition is moved up by 0.68 eV, which makes the least direct gap 2.32 eV, as in HSE06. The band gap in HSE06 is 2.29 eV, and without phonons nothing is absorbed between the two.", "The transition across r²SCAN's least direct gap, at Γ, is weak: its Kane energy 2|p|²/m is 0.01 eV, as a mean over polarisations (0.00 along a, 0.00 along b and 0.04 along c). The first transition at that point whose mean Kane energy is 1 eV or more lies 0.90 eV higher.", "The polarisations' onsets lie close together: their spread, from where one reaches 1 per μm to where all do, is 0.05 eV.", "Up to 9 eV, the mean ε₂, smoothed by 0.1 eV, has peaks of 4.4 at 4.5 eV, 4.6 at 5.3 eV and 5.4 at 7.4 eV.", "The mean index rises by 0.2919 from 656 to 486 nm, for an Abbe number of 5.0, which doesn't count, since the crystal absorbs at or near those wavelengths.", "Sunlight (AM1.5G) offers 9.1 mA/cm² above the band gap of 2.29 eV, of which a film 500 nm thick on a mirror, with no reflection at its front, absorbs 7.0. With only the radiative loss of a perfect absorber with that gap, a film's efficiency would be 12.9%."]}, "run_times": {"this_property": ["HSE06 single point with band energies (36 atoms, 12 k-points, bands at 8 k-points): 36 s on 32 vCPUs (AMD EPYC).", "r²SCAN single point with independent-particle optics (36 atoms, 24 k-points, 349 bands, k·p interpolation between the k-points): 2.8 min on 4 vCPUs (AMD EPYC).", "r²SCAN single point with independent-particle optics (36 atoms, 24 k-points, 1 k-point for the optics, 138 empty bands): 54 s on 4 vCPUs (AMD EPYC).", "Together these used 34 vCPU-minutes."]}}